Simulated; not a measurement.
{"fragment": "Ti(cyclo[CCHCHCHCH])", "formula": "TiC5H4", "face": "TiSi(210)", "about": "Part of a network of reactions for the thermal atomic layer deposition of TiSi on itself. The slab was cut from the crystal at rev-vdW-DF2's lattice (a = 6.520, b = 3.632, c = 4.994 Å), and is 8.2 Å thick, with its lowest 56% of atoms held and Si outermost. In rev-vdW-DF2 it had the lowest surface energy of 38 endings of 9 low-index faces that aren't polar, each in its smallest cell, at chemical potentials midway between those of the film's equilibria with its two neighbouring solids. In rev-vdW-DF2's tests of this slab with Cl, CO and an adatom, a finer k-mesh than the energies' moved an energy of adsorption by up to 0.005 eV (0.3%), a wider cell (where the site was the same) by 0.006 eV (0.4%), and more held layers by 0.03 eV (1.6%), where the percentages are of those energies' mean size.", "method": "Plane-wave PAW DFT. rev-vdW-DF2 made the structures and vibrations, from starts that learned potentials proposed, and r²SCAN+rVV10, optB88-vdW and RPBE are single points on those structures. optB88-vdW is close kin to rev-vdW-DF2, so their agreement shows little, and RPBE has no dispersion, so it binds large fragments too weakly. A star marks what is adsorbed. Each fragment is alone in its cell on a clean face, where a film that grows is crowded and rough. Energies are electronic, with no zero-point energy unless they say so. The slab is Ti32Si32, with its lowest 36 atoms held, in a cell of 0.97 nm² by 25 Å, with a dipole correction. Its k-mesh is 2×2 shifted for structures and 3×3 shifted for energies, which are extrapolated from a Gaussian smearing of 0.2 eV. Each energy had a search for lower electronic states. rev-vdW-DF2's also tested for a magnet, and the other methods have spin only where it found one. Free molecules and solids were relaxed in rev-vdW-DF2 too, in cells and meshes of their own, and each method has one cutoff for them and the slab. Atoms count as bonded within 1.22 times the sum of their covalent radii plus 0.1 Å, and hollows of different stacking aren't told apart. Wavenumbers are with the slab held still, so by the reduced mass the stretch of a bond to one of its atoms is too low, by up to about half where that atom is much the lighter.", "search": "The learned potential PET-MAD relaxed 112 starts, which were made by docking it at random sites. It then tried 96 changes to the lowest. Another learned potential relaxed 144 more starts. DFT relaxed 5 of the proposed structures.", "known_errors": ["Against 9 binding energies of H, O and small molecules on Ru, Rh and Ir, derived from measurements, the mean absolute error was 0.33 eV (29% of the mean size) in rev-vdW-DF2, 0.49 (43%) in r²SCAN+rVV10, 0.33 (29%) in optB88-vdW and 0.29 (25%) in RPBE. In rev-vdW-DF2, all of them were too strong. RPBE's error is mostly that of NH₃ and two alkanes, which it binds too weakly or not at all. In rev-vdW-DF2, 7 differences between them of over 0.2 eV (0.61 on average) were 25% off, and 100% had the right sign. So rev-vdW-DF2 missed our pass mark (0.2 eV and 25%, with differences under 50% off and 85% right in sign). Trends between faces are barely tested. No measured case had a halogen, a precursor or a large ligand, or was on Mo or a compound.", "In all 26 whole reactions that were checked against tabulated enthalpies (of metal halides, carbonyls and RuO₄), all four methods put the way from the gaseous precursor to the film too far uphill, by a mean 1.6 to 1.9 eV a molecule (47% to 57% of the mean size). Their spread doesn't show this error, and how it's shared among the steps is unknown.", "A random 75 early fragments were searched again, about three times as hard and from another seed. In rev-vdW-DF2 that found a state over 0.1 eV lower (3% of a mean formation energy) in 6 of them, by at most 0.8 eV. The larger ones among them had had about 50 to 65 starts on PET-MAD, where later ones have 112."], "first_starts_that_became_something_else_on_PET-MAD": {"TiH(cyclo[CCCHCHCH])*": 1}, "formation_energy_eV": {"reaction": "Ti(solid) + 5 CH4(g) → Ti(cyclo[CCHCHCHCH])* + 8 H2(g)", "rev-vdW-DF2": 4.65, "r²SCAN+rVV10": 5.34, "optB88-vdW": 4.71, "RPBE": 6.2, "range": "1.55 eV, 30% of their mean size (0.69 eV without RPBE)", "signs": "agree"}, "in_rev-vdW-DF2": {"bonded": "Ti to 2 Si and 3 Ti; C to 1 Si and 2 Ti; C to 1 Ti", "bonds_to_the_slab_Å": {"Ti1–Si(s)": [2.41, 2.73], "Ti1–Ti(s)": [2.85, 3.01, 3.12], "C2–Si(s)": [1.93], "C2–Ti(s)": [2.45, 2.62], "C9–Ti(s)": [2.45]}, "own_bonds_Å": {"Ti1–C2": 2.4, "Ti1–C3": 2.32, "C2–C3": 1.46, "Ti1–C5": 2.31, "C3–C5": 1.43, "Ti1–C7": 2.29, "C5–C7": 1.42, "Ti1–C9": 2.3, "C2–C9": 1.46, "C7–C9": 1.43}, "bader_charge_e": -0.41, "bader_charges_e": {"Ti1": 1.12, "C2": -0.91, "C3": -0.23, "C5": -0.15, "C7": -0.15, "C9": -0.3}, "work_function_eV": {"clean": 4.59, "with_it": 3.75}, "d_band_centre_of_the_bonded_atoms_when_clean_eV": 1.03, "largest_move_of_a_slab_atom_Å": 0.42, "wavenumbers_cm-1": "78 117 134 203 219 222 304 326 373 542 555 733 749 772 810 830 850 968 1003 1043 1073 1135 1244 1307 1345 1388 2991 3074 3111 3128", "poses_and_their_eV_above_it_on_the_structures_mesh": [["Ti to 2 Si and 3 Ti; C to 1 Si and 2 Ti; C to 1 Ti", 0.0], ["Ti to 2 Si and 3 Ti; C to 1 Si and 2 Ti; C to 1 Ti", 0.11], ["Ti to 2 Si and 2 Ti; C to 1 Si and 1 Ti; C to 1 Ti", 0.32], ["Ti to 2 Si and 3 Ti; C to 1 Ti", 0.41], ["Ti to 2 Si and 3 Ti; C to 1 Ti", 0.5]], "structure_Å": "Ti1 0.00 0.00 1.31; C2 2.36 -0.48 1.30; C3 2.08 0.77 1.99; H4 2.59 1.72 1.78; C5 1.30 0.51 3.16; H6 1.00 1.24 3.90; C7 1.00 -0.88 3.18; H8 0.41 -1.40 3.93; C9 1.60 -1.49 2.03; H10 1.72 -2.57 1.90; Si(s) -0.35 -0.10 -1.06; Ti(s) 1.90 1.12 -0.74; Ti(s) -0.88 2.45 -0.41; Ti(s) 1.28 -1.92 -0.36; Si(s) -2.43 0.40 0.12; Si(s) 3.73 -0.99 0.04"}, "run_times": ["a search for a fragment's poses with the learned potential PET-MAD (74 atoms): 546 s on 16 vCPUs (AMD EPYC).", "relaxations with a learned potential, and not DFT (74 atoms): 25 s on one shared H100.", "rev-vdW-DF2 relaxation of a slab, 6 runs (64 to 74 atoms): 52 to 467 s each on 16 vCPUs (AMD EPYC, Intel Xeon).", "rev-vdW-DF2 single point on a slab, with a search for lower electronic states, 3 runs (64 to 74 atoms): 60 to 227 s each on 16 vCPUs (AMD EPYC, Intel Xeon).", "r²SCAN+rVV10 single point on a slab, with a search for lower electronic states, 2 runs (64 to 74 atoms): 328 to 346 s each on 16 vCPUs (Intel Xeon).", "optB88-vdW single point on a slab, with a search for lower electronic states, 2 runs (64 to 74 atoms): 41 to 72 s each on 16 vCPUs (Intel Xeon).", "RPBE single point on a slab, with a search for lower electronic states, 2 runs (64 to 74 atoms): 32 to 50 s each on 16 vCPUs (Intel Xeon).", "rev-vdW-DF2 force constants of an adsorbate by finite differences in the DFT code, 2 runs (74 atoms): 335 to 637 s each on 16 vCPUs (AMD EPYC, Intel Xeon)."]}